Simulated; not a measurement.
{"formula": "In", "space_group": "Cmcm", "property": "relaxed structure and formation energy", "method": {"name": "r²SCAN", "program": "dft", "known_error": "On elements in our tests, it missed measured volumes by 1.5% on average. Its competing phases and elements may have used any of our builds. Put on one zero, their energies agreed within 0.13 meV per atom in nine of ten, but about one magnetic run in fifty ended in another state."}, "notes": ["DFT took every step of the relaxation. No distortion of lower symmetry was looked for, except any that an order of spins or orbitals brings, so the crystal may be unstable against one.", "The hull is built from a list of measured and predicted phases of these elements, in the same method. Most of those were relaxed by a learned potential and then loosely by DFT, which in a few left the potential's cell as it was.", "The states at the Fermi level are averaged over about 0.1 eV."], "caution": "Some of these results are doubtful; see the notes after them.", "structure": {"cell": {"a": 3.966, "b": 4.94, "c": 5.442}, "sites": [["In", "4c", 0, 0.1744, 0.25]], "relaxed_in": "r²SCAN", "before_relaxation": {"source": "a calculated one from the Alexandria database", "space_group": "Cmcm", "cell": {"a": 3.674, "b": 5.499, "c": 5.419}, "sites": [["In", "4c", 0, 0.1993, 0.25]]}}, "values": {"formation_energy_eV_per_atom": 0.009, "cohesive_energy_eV_per_atom": 2.39, "band_gap_eV": 0.0, "states_at_fermi_level_per_eV_per_atom": 0.44, "unenhanced_sommerfeld_coefficient_mJ_per_K2_per_mol_of_atoms": 1.04, "density_g_per_cm3": 7.15, "volume_Å3_per_atom": 26.65, "magnetic_order": "none", "dimensions_of_bonding": 3, "is_polar": false, "nearest_neighbours_Å": {"In–In": 3.17}, "neighbours": {"In": "10 In (4 at 3.17, 2 at 3.22 and 4 at 3.45 Å)"}}, "measured": ["Measured on In (I4/mmm): Sommerfeld coefficient 1.69 mJ/(K² mol of atoms) (from the heat capacity).", "Measured on In (I4/mmm): Sommerfeld coefficient 1.66 mJ/(K²·mol of atoms).", "Measured on In (I4/mmm): band gap 0 eV (a metal, no gap).", "Measured on In (phase not stated): band gap 0 eV (a metal, no gap).", "Measured on In (body-centered tetragonal, I4/mmm): cohesive energy 2.6 eV per atom (0 K).", "Measured on In (I4/mmm): cohesive energy 2.52 eV per atom (0 K).", "Measured on In (face-centred tetragonal, I4/mmm): density 7.31 g/cm³ (293 K).", "Measured on In (face-centred tetragonal, I4/mmm): density 7.3 g/cm³ (293.2 K).", "Measured on In (A6, I4/mmm): density 7.31 g/cm³ (298 K).", "Measured on In (I4/mmm): volume 26.02 Å³/atom (diffraction)."], "notes_on_the_results": {"notes": ["Started from a learned potential's guess instead, DFT relaxes the crystal into another form, which isn't clearly lower.", "The formation energy is relative to tetragonal In.", "Another structure of this formula, a measured one (COD 2100456) in space group I4/mmm, lies 8 meV per atom below the crystal. That structure has a formation energy of 0.000 eV per atom and 26.2 Å³ per atom, and is listed with 1 atom in its primitive cell. On its own mesh of k-points, that structure's gap is zero in r²SCAN.", "No moments survive from a start with parallel spins."]}, "run_times": {"relaxation_and_ground_state": ["The learned potential PET-MAD, first guess at the structure, which DFT may not use (2 atoms): 12 s on 4 vCPUs (Intel Xeon).", "r²SCAN single point, 2 runs (2 atoms, 180 k-points, spin-polarised): 4 to 5 s each on 4 vCPUs (AMD EPYC).", "r²SCAN relaxation, 5 runs (2 atoms): from 8 s (847 k-points, 4 steps) to 37 s (2,048 k-points, 16 steps) on 4 vCPUs (AMD EPYC), summing to 1.9 min.", "r²SCAN relaxation, 2 runs (2 atoms): 12 s (3,840 k-points, 5 steps) and 13 s (3,888 k-points, 9 steps) on 16 vCPUs (AMD EPYC).", "r²SCAN single point with band energies (2 atoms, 800 k-points, bands at 617 k-points): 10 s on 4 vCPUs (AMD EPYC).", "Together these used 16 vCPU-minutes."]}}